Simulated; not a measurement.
{"series": "On InF₃(01-12), one In atom takes one H after another", "what_changes": "their number", "about": "These values are gathered from the members' own records, and the series may have further members that aren't given here. A pair of members is compared in the methods that have both. The methods disagree on it if two put it in opposite orders, each by more than any stated margin, and it's otherwise too close to tell if one is within that margin. Signs are counted likewise. A percentage is null where the mean size is within the margin. Agreement between methods doesn't show that they're right.", "quantities": [{"quantity": "the energy to take up the last ligand from its acid, in eV", "methods_and_checks": ["A model of a step in thermal atomic layer etching. Materials and reagents are varied systematically, so this pair needn't be a known or workable etch. Each value is the energy of its equation's right side less the left, so a large positive one is a very unfavourable step. What isn't in square brackets is a gas. Each gas is the one written molecule, though some would condense or form dimers, as those of Al and Ga do strongly. Plane-wave PAW DFT, with no zero-point terms. Learned potentials proposed the structures, r²SCAN+rVV10 converged them, and any other method is a single point on those. RPBE has no dispersion term, so can put a state that dispersion binds, as it does a large adsorbed molecule, far too high. This sort missed our check against the temperatures at which chlorosilanes and TiCl₄ begin to etch fluoride powders, which tests only an order. Over 17 cases, the energy of an atom's whole removal from one flat face in r²SCAN+rVV10 put 28 of 38 like pairs (74%) in the measured order, where the mark was 75% and chance gives 50%. Those cases rest on seven slabs, and no other ligand or sort of surface was tested. With two or more ligands on the atom, one search alone can miss a far lower form. "], "members": [{"member": "1", "note": "[surface] + H₂ → [In with 1 H] + HF. With 1 H, 1 H lies under the surface, and no way there was calculated. So that state's energy isn't that of binding on top. By a learned potential, the surface with 1 H on its In atom and 1 F fewer is metastable by about 1.4 eV.", "r²SCAN+rVV10": 1.26, "HSE06-D3(BJ)": 0.94, "rev-vdW-DF2": 1.0, "RPBE": 0.74, "ωB97M-V": 1.16}, {"member": "2", "note": "[In with 1 H] + H₂ → [In with 2 H] + HF. With 1 H, 1 H lies under the surface, and no way there was calculated. So that state's energy isn't that of binding on top. With 2 H, a ligand is mainly bonded to a neighbouring In atom. By a learned potential, the surface with 2 H on its In atom and 2 F fewer is metastable by about 1.8 eV.", "r²SCAN+rVV10": 1.07, "HSE06-D3(BJ)": 0.81, "rev-vdW-DF2": 0.82, "RPBE": 0.76, "ωB97M-V": 0.93}, {"member": "3", "note": "[In with 2 H] + H₂ → [In with 3 H] + HF. With 2 H, a ligand is mainly bonded to a neighbouring In atom. With 3 H, a ligand is mainly bonded to a neighbouring In atom. By a learned potential, the surface with 3 H on its In atom and 3 F fewer is metastable by about 1.8 eV.", "r²SCAN+rVV10": 1.17, "HSE06-D3(BJ)": 0.9, "rev-vdW-DF2": 0.93, "RPBE": 0.73, "ωB97M-V": 1.11}], "agreement": {"margin": 0.03, "all methods but RPBE": {"on_each_member's_sign": {"agree": 3, "disagree": 0}, "on_each_pair's_order": {"agree": 3, "disagree": 0}}, "all methods": {"on_each_member's_sign": {"agree": 3, "disagree": 0}, "on_each_pair's_order": {"agree": 0, "disagree": 0, "too_close_to_tell": 3}}, "HSE06-D3(BJ) against r²SCAN+rVV10": {"on_each_member's_sign": {"agree": 3, "disagree": 0}, "on_each_pair's_order": {"agree": 3, "disagree": 0}, "mean_difference": -0.283, "mean_absolute_difference_as_percent_of_the_mean_size": 24.3, "mean_absolute_difference_in_changes_between_members_as_percent_of_their_mean_size": 31.6}, "rev-vdW-DF2 against r²SCAN+rVV10": {"on_each_member's_sign": {"agree": 3, "disagree": 0}, "on_each_pair's_order": {"agree": 3, "disagree": 0}, "mean_difference": -0.25, "mean_absolute_difference_as_percent_of_the_mean_size": 21.4, "mean_absolute_difference_in_changes_between_members_as_percent_of_their_mean_size": 10.5}, "ωB97M-V against r²SCAN+rVV10": {"on_each_member's_sign": {"agree": 3, "disagree": 0}, "on_each_pair's_order": {"agree": 3, "disagree": 0}, "mean_difference": -0.1, "mean_absolute_difference_as_percent_of_the_mean_size": 8.6, "mean_absolute_difference_in_changes_between_members_as_percent_of_their_mean_size": 42.1}, "RPBE against r²SCAN+rVV10": {"on_each_member's_sign": {"agree": 3, "disagree": 0}, "on_each_pair's_order": {"agree": 0, "disagree": 0, "too_close_to_tell": 3}, "mean_difference": -0.423, "mean_absolute_difference_as_percent_of_the_mean_size": 36.3, "mean_absolute_difference_in_changes_between_members_as_percent_of_their_mean_size": 110.5}}}, {"quantity": "the energy for the atom to leave with its ligands, in eV", "methods_and_checks": ["A model of a step in thermal atomic layer etching. Materials and reagents are varied systematically, so this pair needn't be a known or workable etch. Each value is the energy of its equation's right side less the left, so a large positive one is a very unfavourable step. What isn't in square brackets is a gas. Each gas is the one written molecule, though some would condense or form dimers, as those of Al and Ga do strongly. Plane-wave PAW DFT, with no zero-point terms. Learned potentials proposed the structures, r²SCAN+rVV10 converged them, and any other method is a single point on those. RPBE has no dispersion term, so can put a state that dispersion binds, as it does a large adsorbed molecule, far too high. This sort missed our check against the temperatures at which chlorosilanes and TiCl₄ begin to etch fluoride powders, which tests only an order. Over 17 cases, the energy of an atom's whole removal from one flat face in r²SCAN+rVV10 put 28 of 38 like pairs (74%) in the measured order, where the mark was 75% and chance gives 50%. Those cases rest on seven slabs, and no other ligand or sort of surface was tested. With two or more ligands on the atom, one search alone can miss a far lower form. "], "members": [{"member": "1", "note": "[In with 1 H] → [vacancy] + InHF₂. With 1 H, 1 H lies under the surface, and no way there was calculated. So that state's energy isn't that of binding on top. By a learned potential, the surface with 1 H on its In atom and 1 F fewer is metastable by about 1.4 eV.", "r²SCAN+rVV10": 3.68, "HSE06-D3(BJ)": 3.38, "rev-vdW-DF2": 2.89, "RPBE": 1.79, "ωB97M-V": 3.48}, {"member": "2", "note": "[In with 2 H] → [vacancy] + InH₂F. With 2 H, a ligand is mainly bonded to a neighbouring In atom. By a learned potential, the surface with 2 H on its In atom and 2 F fewer is metastable by about 1.8 eV.", "r²SCAN+rVV10": 3.1, "HSE06-D3(BJ)": 2.89, "rev-vdW-DF2": 2.54, "RPBE": 1.45, "ωB97M-V": 2.94}, {"member": "3", "note": "[In with 3 H] → [vacancy] + InH₃. With 3 H, a ligand is mainly bonded to a neighbouring In atom. By a learned potential, the surface with 3 H on its In atom and 3 F fewer is metastable by about 1.8 eV.", "r²SCAN+rVV10": 2.68, "HSE06-D3(BJ)": 2.55, "rev-vdW-DF2": 2.35, "RPBE": 1.42, "ωB97M-V": 2.45}], "agreement": {"margin": 0.03, "all methods but RPBE": {"on_each_member's_sign": {"agree": 3, "disagree": 0}, "on_each_pair's_order": {"agree": 3, "disagree": 0}}, "all methods": {"on_each_member's_sign": {"agree": 3, "disagree": 0}, "on_each_pair's_order": {"agree": 2, "disagree": 0, "too_close_to_tell": 1}}, "HSE06-D3(BJ) against r²SCAN+rVV10": {"on_each_member's_sign": {"agree": 3, "disagree": 0}, "on_each_pair's_order": {"agree": 3, "disagree": 0}, "mean_difference": -0.213, "mean_absolute_difference_as_percent_of_the_mean_size": 6.8, "mean_absolute_difference_in_changes_between_members_as_percent_of_their_mean_size": 17.0}, "rev-vdW-DF2 against r²SCAN+rVV10": {"on_each_member's_sign": {"agree": 3, "disagree": 0}, "on_each_pair's_order": {"agree": 3, "disagree": 0}, "mean_difference": -0.56, "mean_absolute_difference_as_percent_of_the_mean_size": 17.8, "mean_absolute_difference_in_changes_between_members_as_percent_of_their_mean_size": 46.0}, "ωB97M-V against r²SCAN+rVV10": {"on_each_member's_sign": {"agree": 3, "disagree": 0}, "on_each_pair's_order": {"agree": 3, "disagree": 0}, "mean_difference": -0.197, "mean_absolute_difference_as_percent_of_the_mean_size": 6.2, "mean_absolute_difference_in_changes_between_members_as_percent_of_their_mean_size": 7.0}, "RPBE against r²SCAN+rVV10": {"on_each_member's_sign": {"agree": 3, "disagree": 0}, "on_each_pair's_order": {"agree": 2, "disagree": 0, "too_close_to_tell": 1}, "mean_difference": -1.6, "mean_absolute_difference_as_percent_of_the_mean_size": 50.7, "mean_absolute_difference_in_changes_between_members_as_percent_of_their_mean_size": 63.0}}}, {"quantity": "the energy of the whole removal from this site, in eV", "methods_and_checks": ["A model of a step in thermal atomic layer etching. Materials and reagents are varied systematically, so this pair needn't be a known or workable etch. Each value is the energy of its equation's right side less the left, so a large positive one is a very unfavourable step. What isn't in square brackets is a gas. Each gas is the one written molecule, though some would condense or form dimers, as those of Al and Ga do strongly. Plane-wave PAW DFT, with no zero-point terms. Learned potentials proposed the structures, r²SCAN+rVV10 converged them, and any other method is a single point on those. RPBE has no dispersion term, so can put a state that dispersion binds, as it does a large adsorbed molecule, far too high. This sort missed our check against the temperatures at which chlorosilanes and TiCl₄ begin to etch fluoride powders, which tests only an order. Over 17 cases, the energy of an atom's whole removal from one flat face in r²SCAN+rVV10 put 28 of 38 like pairs (74%) in the measured order, where the mark was 75% and chance gives 50%. Those cases rest on seven slabs, and no other ligand or sort of surface was tested. With two or more ligands on the atom, one search alone can miss a far lower form. "], "members": [{"member": "1", "note": "[surface] + H₂ → [vacancy] + InHF₂ + HF.", "r²SCAN+rVV10": 4.94, "HSE06-D3(BJ)": 4.32, "rev-vdW-DF2": 3.88, "RPBE": 2.53, "ωB97M-V": 4.64}, {"member": "2", "note": "[surface] + 2 H₂ → [vacancy] + InH₂F + 2 HF.", "r²SCAN+rVV10": 5.43, "HSE06-D3(BJ)": 4.64, "rev-vdW-DF2": 4.35, "RPBE": 2.95, "ωB97M-V": 5.03}, {"member": "3", "note": "[surface] + 3 H₂ → [vacancy] + InH₃ + 3 HF.", "r²SCAN+rVV10": 6.18, "HSE06-D3(BJ)": 5.2, "rev-vdW-DF2": 5.1, "RPBE": 3.64, "ωB97M-V": 5.65}], "agreement": {"margin": 0.03, "all methods but RPBE": {"on_each_member's_sign": {"agree": 3, "disagree": 0}, "on_each_pair's_order": {"agree": 3, "disagree": 0}}, "all methods": {"on_each_member's_sign": {"agree": 3, "disagree": 0}, "on_each_pair's_order": {"agree": 3, "disagree": 0}}, "HSE06-D3(BJ) against r²SCAN+rVV10": {"on_each_member's_sign": {"agree": 3, "disagree": 0}, "on_each_pair's_order": {"agree": 3, "disagree": 0}, "mean_difference": -0.797, "mean_absolute_difference_as_percent_of_the_mean_size": 14.4, "mean_absolute_difference_in_changes_between_members_as_percent_of_their_mean_size": 29.0}, "rev-vdW-DF2 against r²SCAN+rVV10": {"on_each_member's_sign": {"agree": 3, "disagree": 0}, "on_each_pair's_order": {"agree": 3, "disagree": 0}, "mean_difference": -1.07, "mean_absolute_difference_as_percent_of_the_mean_size": 19.5, "mean_absolute_difference_in_changes_between_members_as_percent_of_their_mean_size": 1.6}, "ωB97M-V against r²SCAN+rVV10": {"on_each_member's_sign": {"agree": 3, "disagree": 0}, "on_each_pair's_order": {"agree": 3, "disagree": 0}, "mean_difference": -0.41, "mean_absolute_difference_as_percent_of_the_mean_size": 7.4, "mean_absolute_difference_in_changes_between_members_as_percent_of_their_mean_size": 18.5}, "RPBE against r²SCAN+rVV10": {"on_each_member's_sign": {"agree": 3, "disagree": 0}, "on_each_pair's_order": {"agree": 3, "disagree": 0}, "mean_difference": -2.48, "mean_absolute_difference_as_percent_of_the_mean_size": 44.9, "mean_absolute_difference_in_changes_between_members_as_percent_of_their_mean_size": 10.5}}}, {"quantity": "the energy of the whole removal from the bulk crystal, in eV", "methods_and_checks": ["A model of a step in thermal atomic layer etching. Materials and reagents are varied systematically, so this pair needn't be a known or workable etch. Each value is the energy of its equation's right side less the left, so a large positive one is a very unfavourable step. What isn't in square brackets is a gas. Each gas is the one written molecule, though some would condense or form dimers, as those of Al and Ga do strongly. Plane-wave PAW DFT, with no zero-point terms. Learned potentials proposed the structures, r²SCAN+rVV10 converged them, and any other method is a single point on those. RPBE has no dispersion term, so can put a state that dispersion binds, as it does a large adsorbed molecule, far too high. This sort missed our check against the temperatures at which chlorosilanes and TiCl₄ begin to etch fluoride powders, which tests only an order. Over 17 cases, the energy of an atom's whole removal from one flat face in r²SCAN+rVV10 put 28 of 38 like pairs (74%) in the measured order, where the mark was 75% and chance gives 50%. Those cases rest on seven slabs, and no other ligand or sort of surface was tested. With two or more ligands on the atom, one search alone can miss a far lower form. "], "members": [{"member": "1", "note": "[In's share of the crystal] + H₂ → InHF₂ + HF.", "r²SCAN+rVV10": 3.75, "HSE06-D3(BJ)": 3.24, "rev-vdW-DF2": 2.97, "RPBE": 1.98, "ωB97M-V": 3.48}, {"member": "2", "note": "[In's share of the crystal] + 2 H₂ → InH₂F + 2 HF.", "r²SCAN+rVV10": 4.24, "HSE06-D3(BJ)": 3.56, "rev-vdW-DF2": 3.44, "RPBE": 2.41, "ωB97M-V": 3.86}, {"member": "3", "note": "[In's share of the crystal] + 3 H₂ → InH₃ + 3 HF.", "r²SCAN+rVV10": 4.99, "HSE06-D3(BJ)": 4.12, "rev-vdW-DF2": 4.19, "RPBE": 3.1, "ωB97M-V": 4.48}], "agreement": {"margin": 0.03, "all methods but RPBE": {"on_each_member's_sign": {"agree": 3, "disagree": 0}, "on_each_pair's_order": {"agree": 3, "disagree": 0}}, "all methods": {"on_each_member's_sign": {"agree": 3, "disagree": 0}, "on_each_pair's_order": {"agree": 3, "disagree": 0}}, "HSE06-D3(BJ) against r²SCAN+rVV10": {"on_each_member's_sign": {"agree": 3, "disagree": 0}, "on_each_pair's_order": {"agree": 3, "disagree": 0}, "mean_difference": -0.687, "mean_absolute_difference_as_percent_of_the_mean_size": 15.9, "mean_absolute_difference_in_changes_between_members_as_percent_of_their_mean_size": 29.0}, "rev-vdW-DF2 against r²SCAN+rVV10": {"on_each_member's_sign": {"agree": 3, "disagree": 0}, "on_each_pair's_order": {"agree": 3, "disagree": 0}, "mean_difference": -0.793, "mean_absolute_difference_as_percent_of_the_mean_size": 18.3, "mean_absolute_difference_in_changes_between_members_as_percent_of_their_mean_size": 1.6}, "ωB97M-V against r²SCAN+rVV10": {"on_each_member's_sign": {"agree": 3, "disagree": 0}, "on_each_pair's_order": {"agree": 3, "disagree": 0}, "mean_difference": -0.387, "mean_absolute_difference_as_percent_of_the_mean_size": 8.9, "mean_absolute_difference_in_changes_between_members_as_percent_of_their_mean_size": 19.4}, "RPBE against r²SCAN+rVV10": {"on_each_member's_sign": {"agree": 3, "disagree": 0}, "on_each_pair's_order": {"agree": 3, "disagree": 0}, "mean_difference": -1.83, "mean_absolute_difference_as_percent_of_the_mean_size": 42.3, "mean_absolute_difference_in_changes_between_members_as_percent_of_their_mean_size": 9.7}}}, {"quantity": "the energy to take up the last ligand from another reagent, in eV", "methods_and_checks": ["A model of a step in thermal atomic layer etching. Materials and reagents are varied systematically, so this pair needn't be a known or workable etch. Each value is the energy of its equation's right side less the left, so a large positive one is a very unfavourable step. What isn't in square brackets is a gas. Each gas is the one written molecule, though some would condense or form dimers, as those of Al and Ga do strongly. Plane-wave PAW DFT, with no zero-point terms. Learned potentials proposed the structures, r²SCAN+rVV10 converged them, and any other method is a single point on those. RPBE has no dispersion term, so can put a state that dispersion binds, as it does a large adsorbed molecule, far too high. This sort missed our check against the temperatures at which chlorosilanes and TiCl₄ begin to etch fluoride powders, which tests only an order. Over 17 cases, the energy of an atom's whole removal from one flat face in r²SCAN+rVV10 put 28 of 38 like pairs (74%) in the measured order, where the mark was 75% and chance gives 50%. Those cases rest on seven slabs, and no other ligand or sort of surface was tested. With two or more ligands on the atom, one search alone can miss a far lower form. "], "members": [{"member": "1", "note": "[surface] + SiH₄ → [In with 1 H] + SiH₃F. With 1 H, 1 H lies under the surface, and no way there was calculated. So that state's energy isn't that of binding on top. By a learned potential, the surface with 1 H on its In atom and 1 F fewer is metastable by about 1.4 eV.", "r²SCAN+rVV10": 0.1, "HSE06-D3(BJ)": -0.06, "rev-vdW-DF2": -0.1, "RPBE": -0.23, "ωB97M-V": 0.06}, {"member": "2", "note": "[In with 1 H] + SiH₄ → [In with 2 H] + SiH₃F. With 1 H, 1 H lies under the surface, and no way there was calculated. So that state's energy isn't that of binding on top. With 2 H, a ligand is mainly bonded to a neighbouring In atom. By a learned potential, the surface with 2 H on its In atom and 2 F fewer is metastable by about 1.8 eV.", "r²SCAN+rVV10": -0.09, "HSE06-D3(BJ)": -0.19, "rev-vdW-DF2": -0.28, "RPBE": -0.21, "ωB97M-V": -0.18}, {"member": "3", "note": "[In with 2 H] + SiH₄ → [In with 3 H] + SiH₃F. With 2 H, a ligand is mainly bonded to a neighbouring In atom. With 3 H, a ligand is mainly bonded to a neighbouring In atom. By a learned potential, the surface with 3 H on its In atom and 3 F fewer is metastable by about 1.8 eV.", "r²SCAN+rVV10": 0.02, "HSE06-D3(BJ)": -0.1, "rev-vdW-DF2": -0.17, "RPBE": -0.25, "ωB97M-V": 0.0}], "agreement": {"margin": 0.03, "all methods but RPBE": {"on_each_member's_sign": {"agree": 1, "disagree": 1, "too_close_to_tell": 1}, "on_each_pair's_order": {"agree": 3, "disagree": 0}}, "all methods": {"on_each_member's_sign": {"agree": 1, "disagree": 1, "too_close_to_tell": 1}, "on_each_pair's_order": {"agree": 0, "disagree": 1, "too_close_to_tell": 2}}, "HSE06-D3(BJ) against r²SCAN+rVV10": {"on_each_member's_sign": {"agree": 1, "disagree": 1, "too_close_to_tell": 1}, "on_each_pair's_order": {"agree": 3, "disagree": 0}, "mean_difference": -0.127, "mean_absolute_difference_as_percent_of_the_mean_size": 181.0, "mean_absolute_difference_in_changes_between_members_as_percent_of_their_mean_size": 31.6}, "rev-vdW-DF2 against r²SCAN+rVV10": {"on_each_member's_sign": {"agree": 1, "disagree": 1, "too_close_to_tell": 1}, "on_each_pair's_order": {"agree": 3, "disagree": 0}, "mean_difference": -0.193, "mean_absolute_difference_as_percent_of_the_mean_size": 276.2, "mean_absolute_difference_in_changes_between_members_as_percent_of_their_mean_size": 5.3}, "ωB97M-V against r²SCAN+rVV10": {"on_each_member's_sign": {"agree": 2, "disagree": 0, "too_close_to_tell": 1}, "on_each_pair's_order": {"agree": 3, "disagree": 0}, "mean_difference": -0.05, "mean_absolute_difference_as_percent_of_the_mean_size": 71.4, "mean_absolute_difference_in_changes_between_members_as_percent_of_their_mean_size": 36.8}, "RPBE against r²SCAN+rVV10": {"on_each_member's_sign": {"agree": 1, "disagree": 1, "too_close_to_tell": 1}, "on_each_pair's_order": {"agree": 0, "disagree": 1, "too_close_to_tell": 2}, "mean_difference": -0.24, "mean_absolute_difference_as_percent_of_the_mean_size": 342.9, "mean_absolute_difference_in_changes_between_members_as_percent_of_their_mean_size": 110.5}}}, {"quantity": "the energy of the whole removal from this site by that reagent, in eV", "methods_and_checks": ["A model of a step in thermal atomic layer etching. Materials and reagents are varied systematically, so this pair needn't be a known or workable etch. Each value is the energy of its equation's right side less the left, so a large positive one is a very unfavourable step. What isn't in square brackets is a gas. Each gas is the one written molecule, though some would condense or form dimers, as those of Al and Ga do strongly. Plane-wave PAW DFT, with no zero-point terms. Learned potentials proposed the structures, r²SCAN+rVV10 converged them, and any other method is a single point on those. RPBE has no dispersion term, so can put a state that dispersion binds, as it does a large adsorbed molecule, far too high. This sort missed our check against the temperatures at which chlorosilanes and TiCl₄ begin to etch fluoride powders, which tests only an order. Over 17 cases, the energy of an atom's whole removal from one flat face in r²SCAN+rVV10 put 28 of 38 like pairs (74%) in the measured order, where the mark was 75% and chance gives 50%. Those cases rest on seven slabs, and no other ligand or sort of surface was tested. With two or more ligands on the atom, one search alone can miss a far lower form. "], "members": [{"member": "1", "note": "[surface] + SiH₄ → [vacancy] + InHF₂ + SiH₃F.", "r²SCAN+rVV10": 3.78, "HSE06-D3(BJ)": 3.33, "rev-vdW-DF2": 2.78, "RPBE": 1.56, "ωB97M-V": 3.54}, {"member": "2", "note": "[surface] + 2 SiH₄ → [vacancy] + InH₂F + 2 SiH₃F.", "r²SCAN+rVV10": 3.12, "HSE06-D3(BJ)": 2.65, "rev-vdW-DF2": 2.15, "RPBE": 1.01, "ωB97M-V": 2.82}, {"member": "3", "note": "[surface] + 3 SiH₄ → [vacancy] + InH₃ + 3 SiH₃F.", "r²SCAN+rVV10": 2.71, "HSE06-D3(BJ)": 2.21, "rev-vdW-DF2": 1.8, "RPBE": 0.73, "ωB97M-V": 2.34}], "agreement": {"margin": 0.03, "all methods but RPBE": {"on_each_member's_sign": {"agree": 3, "disagree": 0}, "on_each_pair's_order": {"agree": 3, "disagree": 0}}, "all methods": {"on_each_member's_sign": {"agree": 3, "disagree": 0}, "on_each_pair's_order": {"agree": 3, "disagree": 0}}, "HSE06-D3(BJ) against r²SCAN+rVV10": {"on_each_member's_sign": {"agree": 3, "disagree": 0}, "on_each_pair's_order": {"agree": 3, "disagree": 0}, "mean_difference": -0.473, "mean_absolute_difference_as_percent_of_the_mean_size": 14.8, "mean_absolute_difference_in_changes_between_members_as_percent_of_their_mean_size": 4.7}, "rev-vdW-DF2 against r²SCAN+rVV10": {"on_each_member's_sign": {"agree": 3, "disagree": 0}, "on_each_pair's_order": {"agree": 3, "disagree": 0}, "mean_difference": -0.96, "mean_absolute_difference_as_percent_of_the_mean_size": 30.0, "mean_absolute_difference_in_changes_between_members_as_percent_of_their_mean_size": 8.4}, "ωB97M-V against r²SCAN+rVV10": {"on_each_member's_sign": {"agree": 3, "disagree": 0}, "on_each_pair's_order": {"agree": 3, "disagree": 0}, "mean_difference": -0.303, "mean_absolute_difference_as_percent_of_the_mean_size": 9.5, "mean_absolute_difference_in_changes_between_members_as_percent_of_their_mean_size": 12.1}, "RPBE against r²SCAN+rVV10": {"on_each_member's_sign": {"agree": 3, "disagree": 0}, "on_each_pair's_order": {"agree": 3, "disagree": 0}, "mean_difference": -2.1, "mean_absolute_difference_as_percent_of_the_mean_size": 65.7, "mean_absolute_difference_in_changes_between_members_as_percent_of_their_mean_size": 22.4}}}]}